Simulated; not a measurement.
{"formula": "Sc2SeI2", "space_group": "R-3m", "property": "relaxed structure and formation energy", "method": {"name": "r²SCAN+rVV10", "program": "our DFT code", "known_error": "On layered crystals in our tests, it missed measured formation enthalpies by 0.08 eV per atom and volumes by 1.9% on average. Its competing phases and elements may have used any of our builds. Put on one zero, their energies agreed within 0.13 meV per atom in nine of ten, but about one magnetic run in fifty ended in another state."}, "notes": ["A learned potential took the relaxation's first steps, and DFT finished it. No distortion of lower symmetry was looked for, except any that an order of spins or orbitals brings, so the crystal may be unstable against one.", "The values with spin–orbit coupling rest on a further run, with no atom moved. All the others leave it out. In our tests on six compounds, our DFT code and VASP differed by 0.01 eV per atom on average in the coupling's effect on the formation energy.", "The hull is built from a list of measured and predicted phases of these elements, in the same method. Most of those were relaxed by a learned potential and then loosely by DFT, which in a few left the potential's cell as it was.", "In our tests the cohesive energies of 22 transition metals missed by 0.4 eV per atom on average, and a compound carries its elements' errors in proportion.", "The states at the Fermi level are averaged over about 0.1 eV.", "The formation energy is relative to hcp Sc (ferromagnetic in r²SCAN+rVV10, unlike the real metal; the moments lower that metal by about 40 meV per Sc atom), trigonal Se and solid I₂.", "Our list of phases has no other structure of this formula, so none was compared."], "structure": {"cell": {"a": 3.985, "c": 30.159}, "sites": [["Sc", "6c", 0, 0, 0.3789], ["Se", "3a", 0, 0, 0], ["I", "6c", 0, 0, 0.225]], "relaxed_in": "r²SCAN+rVV10", "before_relaxation": {"source": "a calculated one from the Alexandria database", "space_group": "R-3m", "cell": {"a": 4.015, "c": 32.074}, "sites": [["Sc", "6c", 0, 0, 0.3763], ["Se", "3a", 0, 0, 0], ["I", "6c", 0, 0, 0.231]]}}, "values": {"formation_energy_eV_per_atom": -1.574, "energy_above_hull_meV_per_atom": 0, "cohesive_energy_eV_per_atom": 4.38, "band_gap_eV": 0.0, "states_at_fermi_level_per_eV_per_atom": 0.39, "unenhanced_sommerfeld_coefficient_mJ_per_K2_per_mol_of_atoms": 0.92, "density_g_per_cm3": 5.08, "volume_Å3_per_atom": 27.65, "magnetic_order": "none", "formation_energy_with_spin_orbit_eV_per_atom": -1.562, "band_gap_with_spin_orbit_eV": 0.0, "states_at_fermi_level_with_spin_orbit_per_eV_per_atom": 0.39, "dimensions_of_bonding": 2, "is_polar": false, "nearest_neighbours_Å": {"Sc–Se": 2.68, "Sc–I": 2.98}, "neighbours": {"Sc": "3 Se at 2.68 Å, 3 I at 2.98 Å and 3 Sc at 3.58 Å [ScSe₃I₃ octahedron, angles 84 to 96°]", "Se": "6 Sc at 2.68 Å", "I": "3 Sc at 2.98 Å"}, "lowest_mixture_of_other_formulas": [{"formula": "Sc7SeI12", "space_group": "R-3", "share_of_atoms": 0.667, "formation_energy_eV_per_atom": -1.377, "structure_is_from": "Alexandria"}, {"formula": "ScSe", "space_group": "P6_3/mmc", "share_of_atoms": 0.333, "formation_energy_eV_per_atom": -1.866, "structure_is_by_analogy": true}], "energy_above_that_mixture_meV_per_atom": -33}, "notes_on_the_results": {"notes": ["Through its 3 Se and 3 I, Sc shares edges with 9 Sc, and corners with 3 Sc (Sc–Se–Sc 180°).", "The strongest bonds, judged by their lengths, form layers, and the shortest contact between those is I–I at 4.21 Å.", "The ScSe in the mixture lies 33 meV per atom below a measured form, which is in space group Fm-3m (COD 1537916).", "No lower state came from starting with parallel or opposed spins."]}, "run_times": {"relaxation_and_ground_state": ["The learned potential PET-MAD, first guess at the structure, which DFT may not use (5 atoms): 14 s on 4 vCPUs (AMD EPYC).", "Our DFT code, r²SCAN+rVV10 single point, 11 runs: from 6 s (5 atoms, 338 k-points, light settings) to 17 s (10 atoms, 196 k-points, spin-polarised, light settings) on 4 vCPUs, summing to 2.0 min.", "Our DFT code, r²SCAN+rVV10 relaxation, 2 runs (5 atoms): 13 s (722 k-points, 4 steps) and 34 s (338 k-points, 6 steps) on 4 vCPUs (AMD EPYC).", "Our DFT code, r²SCAN+rVV10 single point with band energies (5 atoms, 432 k-points, bands at 208 k-points): 8 s on 4 vCPUs (AMD EPYC 9R45).", "Our DFT code, r²SCAN+rVV10 single point with density of states (5 atoms, 169 k-points, 1,352-point k-mesh for the density of states): 8 s on 4 vCPUs (AMD EPYC 9R45).", "Our DFT code, r²SCAN+rVV10+SOC single point with density of states (5 atoms, 169 k-points, 1,352-point k-mesh for the density of states): 33 s on 4 vCPUs (Intel Xeon 6975P-C).", "Together these used 16 vCPU-minutes."]}}